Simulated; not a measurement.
{"formula": "Sc(NH3)2Br3", "space_group": "P-1", "property": "refractive index and optical absorption", "method": {"name": "r²SCAN+rVV10 by independent particles, moved to HSE06's gap, without excitons, local fields, phonons or spin–orbit coupling", "program": "dft", "known_error": "In our tests on three crystals of molecules or rare-gas atoms the refractive index was 6 to 9% too high, partly because their relaxed cells are denser than the measured ones."}, "notes": ["The onsets rest on HSE06's gap, which is too narrow in such crystals, and leave out excitons, which lower a real edge and so take back much of that error, or reverse it. In our two tests, that gap lay 0.3 and 0.4 eV above the measured edge of absorption.", "Coordinates of k are in the reciprocal axes of the conventional cell.", "The remaining notes are on the crystal's structure and ground state.", "In a crystal of molecules, the gap in r²SCAN+rVV10 was typically 35 to 45% narrower than by G₀W₀ in our tests."], "values": {"refractive_index_at_long_wavelengths": 1.8, "electronic_permittivity": 3.22, "refractive_index_at_589_nm": 1.84, "refractive_index_at_589_nm_by_polarisation": {"at 5° from c": 1.82, "at 12° from a": 1.84, "at 38° from b": 1.85}, "birefringence_at_long_wavelengths": 0.034, "birefringence_at_589_nm": 0.037, "abbe_number": 27, "onset_of_direct_absorption_at_1_per_μm_eV": 4.77, "onset_above_band_gap_eV": 0.2, "onset_of_direct_absorption_at_10_per_μm_eV": 4.91, "direct_absorption_at_589_nm_per_μm": 0, "efficiency_of_an_ideal_solar_cell_0.5_μm_thick_by_direct_absorption_percent": 0.0}, "structure": {"cell": {"a": 7.177, "b": 9.963, "c": 11.176, "alpha": 105.51, "beta": 90.87, "gamma": 109.56}, "sites": [["Sc", "2i", 0.1678, 0.2914, 0.195], ["Sc", "2i", 0.3164, 0.7251, 0.3045], ["N", "2i", 0.1856, 0.3089, 0.4031], ["N", "2i", 0.1912, 0.318, -0.001], ["N", "2i", 0.3714, 0.1578, 0.1665], ["N", "2i", 0.3786, 0.0999, 0.6474], ["H", "2i", 0.2077, 0.4152, 0.4558], ["H", "2i", 0.0646, 0.253, 0.94], ["H", "2i", 0.2139, 0.4252, 1], ["H", "2i", 0.0586, 0.2428, 0.4273], ["H", "2i", 0.2966, 0.0462, 0.1475], ["H", "2i", 0.2707, 0.139, 0.6833], ["H", "2i", 0.3009, 0.2832, 0.4333], ["H", "2i", 0.3065, 0.2928, 0.9583], ["H", "2i", 0.3339, 0.0545, 0.5537], ["H", "2i", 0.366, 0.0125, 0.6817], ["H", "2i", 0.4554, 0.1715, 0.0947], ["H", "2i", 0.4706, 0.1876, 0.2438], ["Br", "2i", 0.0176, 0.5134, 0.7582], ["Br", "2i", 0.1271, 0.9102, 0.3454], ["Br", "2i", 0.1503, 0.9327, 0.8658], ["Br", "2i", 0.3287, 0.7197, 0.5387], ["Br", "2i", 0.34, 0.731, 0.0733], ["Br", "2i", 0.4889, 0.4726, 0.741]], "relaxed_in": "r²SCAN+rVV10", "starting_structure": "a measured one from the Crystallography Open Database"}, "ground_state": {"method": "r²SCAN+rVV10", "program": "dft", "energy_above_hull_meV_per_atom": 0, "magnetic_order": "none"}, "notes_on_the_results": {"notes": ["Every transition is moved up by 0.98 eV, which makes the least direct gap 4.60 eV, as in HSE06. That is also its band gap, to within 0.02 eV.", "The transition across r²SCAN+rVV10's least direct gap, at a point near k = (0.03, 0.37, 0.25), is weak: its Kane energy 2|p|²/m is 0.01 eV, as a mean over polarisations. The first transition at that point whose mean Kane energy is 1 eV or more lies 0.48 eV higher.", "Some polarisation reaches 1 per μm at 4.66 eV, and at 4.81 eV all of them do, a spread of 0.15 eV. The first polarisation lies at 56° from a and the last at 29° from c, 75° apart. In between, the strongest absorption falls back to 1.1 per μm, at 4.74 eV.", "Up to 12 eV, the mean ε₂, smoothed by 0.1 eV, has 5 peaks, of which the lowest in energy and the most prominent are 3.8 at 5.3 eV, 3.0 at 7.6 eV, 3.5 at 9.5 eV and 3.1 at 11.3 eV."]}, "run_times": {"this_property": ["HSE06 single point with band energies (48 atoms, 8 k-points, bands at 9 k-points): 75 s on 32 vCPUs (Intel Xeon).", "r²SCAN+rVV10 single point with independent-particle optics (48 atoms, 36 k-points, 266 bands, k·p interpolation between the k-points): 1.8 min on 16 vCPUs (Intel Xeon).", "r²SCAN+rVV10 single point with independent-particle optics (48 atoms, 36 k-points, 1 k-point for the optics, 105 empty bands): 33 s on 16 vCPUs (AMD EPYC).", "Together these used 77 vCPU-minutes."]}}